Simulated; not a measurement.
{"formula": "Sc4CoIr2Zn", "space_group": "R-3m", "property": "phonon-limited electrical resistivity", "method": {"name": "An attempt at harmonic phonons and their coupling to the electrons by linear response in r²SCAN, without spin–orbit coupling, and then at the Boltzmann equation, whose result our own script scales to the converged plasma energy", "program": "dft", "known_error": "In our tests it gave 0.35 to 1.6 times the measured resistivities of 37 compounds, and typically 0.85 times."}, "notes": ["Co and Ir are ordered here on sites with like surroundings, over which a real sample may mix them at random. The resistivity is the ordered model's. Scattering by disorder is left out, and can far outweigh the phonons', so the disordered alloy's may be many times higher.", "Spin–orbit coupling is left out, which may matter with Ir.", "The remaining notes are on the crystal's structure and ground state.", "r²SCAN puts the magnetic metals Cr, Fe and Co too low in energy beside many of their compounds, so one that has been made can seem unstable, most of all where that element is among its competing phases.", "r²SCAN can give a metal moments that are too large, or that the real one lacks, and can choose the wrong order."], "caution": "Some of these results are doubtful; see the notes after them.", "values": {"resistivity_300K_microohm_cm": null}, "structure": {"cell": {"a": 4.559, "c": 22.362}, "sites": [["Sc", "6c", 0, 0, 0.1221], ["Sc", "6c", 0, 0, 0.3726], ["Co", "3a", 0, 0, 0], ["Ir", "6c", 0, 0, 0.2493], ["Zn", "3b", 0, 0, 0.5]], "relaxed_in": "r²SCAN", "starting_structure": "a calculated one from the Alexandria database"}, "ground_state": {"method": "r²SCAN", "program": "dft", "energy_above_hull_meV_per_atom": 8, "magnetic_order": "antiferromagnetic"}, "notes_on_the_results": {"notes": ["No value is given. The ground state has moments, which a run in PBEsol didn't keep, and this calculation is of the crystal without them.", "The run's numbers follow all the same. They may be far off.", "The DFT code relaxed the crystal again in r²SCAN, where its volume is 1.2% smaller. Linear response gave its harmonic phonons and their coupling to the electrons, on a mesh that stands for a supercell 13 Å wide. The electrons' smearing of 0.4 eV, with which the phonons were calculated, can hide a weak charge-density wave. For the sums over the Fermi surface, the phonons and their coupling were interpolated onto a much denser mesh.", "By the Boltzmann equation, phonons give a perfect crystal 11.4 μΩ cm at 300 K, as the inverse of its mean conductivity. It is 10.8 in the plane of a and b, and 12.9 along c.", "Carriers, in r²SCAN: a plasma energy of 3.59 eV, 0.30 states per eV per atom at the Fermi level, and a root mean square speed of 0.53 × 10⁶ m/s. The plasma energy is a root mean square over directions. It is 3.67 in the plane of a and b, and 3.40 along c. The density of states is averaged over much less than 0.1 eV, and a mean over that range differs from it.", "Scattering: λ = 0.13, and λ_tr = 0.12 with each collision counted by how much it turns the current. Half of λ_tr comes from phonons under 15.2 meV. The lifetime, by Drude's formula, is 33.4 fs.", "In μΩ cm, the resistivity is 1207 λ_tr over the square of the plasma energy in eV, times 0.95 for how fully 300 K excites the phonons, and times 1.04 for the rest: the current favours the states that scatter least, and the bands change within kT of the Fermi level. With only the temperature and the phonons' excitation changed, as in Ziman's formula, it rises by 0.369% per K at 300 K, and falls to 1.72 μΩ cm at 77 K, where that formula errs high. Half of the resistivity at 77 K comes from phonons under 12.3 meV.", "The mean free path, weighted by the current, is 19.4 nm. A square wire 8 nm wide along a, the best of three directions at right angles, would have 35.3 μΩ cm, if its walls scatter every electron diffusely. Wires in other directions may differ: in our two tests on cubic metals, they gave up to 7% more in NiAl, and about twice as much in ReO₃.", "By Drude's formula, the resistivity is scaled from the plasma energy on the Fermi surface's mesh to the converged one. The mean free path isn't scaled, and its change with the mesh isn't given. With an eighth of the points on the mesh for the Fermi surface, the resistivity comes out 1% lower, and the wire's differs by under 1%. The full mesh's density of states is within 3% of the converged one. The phonons' own mesh wasn't refined. At q = (0, 0, 1.5) and q = (0.5, 0, 0.5) in the reciprocal axes of the cell that is given, where a distortion would double the primitive cell, the phonons are merely interpolated, so an instability there could be missed."]}, "run_times": {"this_property": ["r²SCAN single point, 2 runs (8 atoms): 16 s (64 k-points) and 24 s (864 k-points) on 4 vCPUs (Intel Xeon).", "r²SCAN relaxation (8 atoms, 256 k-points, 5 steps): 42 s on 4 vCPUs (Intel Xeon).", "r²SCAN DFPT electron–phonon coupling with its ground state, Boltzmann resistivity and Eliashberg equations (8 atoms, 432 k-points, 16-point q-mesh, 8,192-point fine k- and q-mesh): 15 min on 60 vCPUs (Intel Xeon).", "Together these used 15 vCPU-hours."]}}